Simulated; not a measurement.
{"formula": "Ca2CuGa3", "space_group": "Cm", "property": "optical response and colour of a metal", "method": {"name": "r²SCAN", "program": "dft", "known_error": "In our tests on 21 metals, its reflectance near 633 nm missed the measured one by 4 percentage points in the median, but by 19 to 28 in copper, TiN and AuAl₂, and in an earlier test by 38 in VN."}, "notes": ["The spectrum is that of independent particles, without local fields or spin–orbit coupling. The free electrons' damping isn't calculated, but taken as 0.1 eV. The transitions between bands are smeared by 0.1 eV, and their lifetimes, which would smooth peaks and dips, are left out.", "A reflectance is a flat surface's at normal incidence, and the colour is that of its mirror reflection in daylight. They and ε are means over polarisations. The film is free-standing and has that mean ε, and the sunlight is AM1.5G. The sphere is far smaller than the wavelength, and a value for a range is a mean over photon energy.", "The lowest plasmon is taken as the first energy at which ε₁ rises through zero with an ε₂ under 2, or under 5 if that zero is sharp. The strongest peak of energy loss can lie far higher. Over 8 eV ε₁ often grazes zero, so the plasmon can be many eV wide, and another zero could have counted. Its energy hasn't been tested against measurement."], "structure": {"cell": {"a": 10.512, "b": 4.372, "c": 7.216, "beta": 132.99}, "sites": [["Ca", "2a", 0, 0, 0], ["Ca", "2a", 0.0935, 0, 0.5946], ["Cu", "2a", 0.3802, 0, 0.5711], ["Ga", "2a", 0.3845, 0, 0.1989], ["Ga", "2a", 0.7006, 0, 1.0043], ["Ga", "2a", 0.7188, 0, 0.4093]], "relaxed_in": "r²SCAN", "starting_structure": "a calculated one from the Alexandria database"}, "values": {"unscreened_plasma_energy_of_free_electrons_eV": 4.08, "least_unscreened_plasma_energy_over_polarisations_eV": 3.29, "polarisation_of_plasmon_and_onset": "in the direction in which the crystal conducts best", "lowest_plasmon_eV": 12.98, "interband_onset_eV": null, "reflectance_percent": {"450 nm": 56, "550 nm": 58, "633 nm": 55, "650 nm": 55}, "permittivity_at_633_nm": {"ε1": 0.54, "ε2": 23}, "interband_ε2": {"0.5 eV": 23, "0.75 eV": 29, "1 eV": 29, "1.25 eV": 22, "1.5 eV": 20, "2 eV": 22, "3 eV": 12, "5 eV": 5.3}, "colour_CIELAB": {"L*": 80, "a*": -4, "b*": 0, "C*": 4}, "sunlight_absorbed_by_an_opaque_piece_percent": 43, "daylight_through_a_10_nm_film_percent": 19, "width_of_hyperbolic_range_eV": 0.0, "absorption_of_a_small_sphere_in_water_um2_per_um3": {"400 to 700 nm": 15, "700 to 1350 nm": 5.4}, "mean_interband_ε2_from_800_to_2500_nm": 25}, "ground_state": {"method": "r²SCAN", "program": "dft", "energy_above_hull_meV_per_atom": 0, "magnetic_order": "none"}, "notes_on_the_results": {"notes": ["The free electrons' plasma energy is 4.08 eV (4.8 along b, 4.0 at 32° from a and 3.3 at 11° from c). The plasmon is given for light polarised in the direction in which the crystal conducts best. That polarisation's ε₁ first rises through zero at 1.49 eV, but with an ε₂ of 15 that is too damped to count as a plasmon. The lowest zero that is sharp, or has little loss, is the plasmon at 12.98 eV.", "Up to 8 eV, the mean ε₂ of the transitions between bands has local peaks of 29 at 0.8 eV and 24 at 1.8 eV. For light polarised in the direction in which the crystal conducts best, the ε₂ of the transitions between bands is already over 1 at 0.3 eV, the lowest energy that is looked at, so no onset is given. A clear window, in which it stays under 1 just above the plasmon, is looked for only where the plasmon lies under 5 eV.", "At 633 nm, by axis, ε is −2.7 + 27i at 16° from c, −1.0 + 20i along b and 5.4 + 21i at 59° from a. Depending on the polarisation, the reflectance runs from 51 to 60%, a contrast of 9 points.", "The absorption of a small sphere of it in water has no strong, clear peak between 0.5 and 5 eV, but rises to 100 μm² per μm³ by 5 eV. The sphere's plasmon needs ε₁ near −3.5 and a small ε₂.", "From 0.56 eV to 1.49 eV, ε₁ is negative for one polarisation and positive for another, and that is the widest of several such stretches. But to count as hyperbolic it has to be larger in size than ε₂ in both, and no such range is 0.05 eV wide. Within that stretch it comes nearest at 1.32 eV, where ε is −9.7 + 19i along b and 16 + 20i along c."]}, "run_times": {"this_property": ["r²SCAN single point with independent-particle optics (6 atoms, 500 k-points, 46 empty bands): 70 min on 4 vCPUs (AMD EPYC)."]}}